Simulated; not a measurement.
{"formula": "VInSn4", "space_group": "P4/mcc", "property": "magnetic ground state among collinear orders", "method": {"name": "r²SCAN", "program": "dft", "known_error": "On metals of V to Ni other than oxides and halides in our tests, it told rightly whether a magnet has a net moment or is an antiferromagnet in 82 of 96, made strong magnets' net moments 14% too large on average, and gave moments to 13 of 22 that have no magnetic order. Its competing phases and elements may have used any of our builds. Put on one zero, their energies agreed within 0.13 meV per atom in nine of ten, but about one magnetic run in fifty ended in another state."}, "notes": ["The moments are spins alone, and a site's is that within a sphere whose radius is about 0.4 of its atom's shortest bond.", "The values with spin–orbit coupling rest on a further run, with no atom moved and the spins started along c. All the others leave it out.", "r²SCAN puts grey tin, the reference for Sn, about 0.1 eV per atom too far below white tin, the metal (against the real difference in Mehl et al., arXiv:2010.07168). So a metal's formation energy can be about 0.1 eV too high for each Sn atom, as our fit to measured intermetallics also finds, with a wide scatter. That changes its energy above the hull only where elemental Sn is a competing phase.", "Plain r²SCAN's moments in the antiferromagnetic metals that we tested were about right where the measured ones are large, but 1 to 2 μB too high where those are about 2 μB or less. Plain r²SCAN also gives moments, small or large, to many metals that have no magnetic order."], "caution": "Some of these results are doubtful; see the notes after them.", "values": {"magnetic_order": "antiferromagnetic", "kind_of_order_is_decided_in_this_method": true, "net_moment_μB_per_formula_unit": 0.0, "site_moments_μB": {"V": [1.79, -1.79]}, "with_spin_orbit": {"sizes_of_spin_moments_μB": {"V": 1.81}}, "without_it_on_the_same_k_points": {"sizes_of_spin_moments_μB": {"V": 1.81}}, "list_of_orders": [{"order": "the ground state's order (spins opposed in all of the V–V pairs at 2.91 Å and none at 7.01 Å)", "energy_meV_per_magnetic_atom": -84}, {"order": "spins opposed in all of the V–V pairs at 2.91 Å and half at 7.01 Å", "energy_meV_per_magnetic_atom": -60}, {"order": "spins opposed in all of the V–V pairs at 2.91 Å and all at 7.01 Å (1.3 μB on V)", "energy_meV_per_magnetic_atom": -31}, {"order": "spins opposed in half of the V–V pairs at 2.91 Å and half at 7.01 Å (0.6 μB on V)", "energy_meV_per_magnetic_atom": -0.7}, {"order": "parallel spins (0.2 μB on V)", "energy_meV_per_magnetic_atom": 0}]}, "structure": {"cell": {"a": 7.062, "c": 5.849}, "sites": [["V", "2a", 0, 0, 0.25], ["In", "2c", 0.5, 0.5, 0.25], ["Sn", "8m", 0.1137, 0.3232, 0]], "relaxed_in": "r²SCAN", "starting_structure": "a calculated one from the Alexandria database"}, "ground_state": {"method": "r²SCAN", "program": "dft", "energy_above_hull_meV_per_atom": 114}, "notes_on_the_results": {"notes": ["By their coarse meshes of k-points, the list's energies can be several meV off.", "Spins are opposed in all of the V–V pairs at 2.92 Å. The spins form alternating (001) layers, 2.9 Å apart.", "This is the lowest state found from 11 collinear starts. The list's distances and energies, per V, are from rougher runs with fewer k-points, on the structure relaxed from parallel spins. With the two compared states relaxed and with the full k-points, this state lies 100 meV per V below the state without moments. The list leaves out the state without moments, which lies at +0.7."]}}